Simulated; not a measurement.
{"formula": "BaSr2S3", "space_group": "Immm", "property": "lattice thermal conductivity", "of": {"temperature_K": 600}, "method": {"name": "the phonons' Boltzmann equation with three-phonon, four-phonon and isotope scattering, and wave-like tunnelling between branches, on forces from r²SCAN+rVV10", "program": "The DFT code, phono3py 4.13 and FourPhonon 1.3, with our own scripts for the force constants", "known_error": "In our test of r²SCAN near 300 K on 44 crystals that are bonded in three dimensions, it lay typically 13% above single crystals' measured values and 50% above polycrystals', and one in ten was off by a factor of 2."}, "notes": ["Ba and Sr are ordered here on sites with like surroundings, over which a real sample may mix them at random. The conductivity is the ordered model's. Scattering by disorder is left out, so the disordered alloy's may be several times lower, above all where it mixes unlike masses.", "The conductivity is a mean over directions, for the perfect lattice as it is at 0 K, whether or not that survives to this temperature.", "The force constants were fitted to the forces in 156 randomly displaced supercells, with Born charges found by perturbation theory with r²SCAN.", "The strongest bonds set the cubic forces' share, which says little of a loosely held atom.", "The carriers' medians are weighted by the heat that each mode carries, and that of the free path needn't be the product of the other two. These medians follow whichever modes still carry the heat, so more scattering can raise them.", "Branches are counted from the lowest at each wavevector.", "The phonons' mesh has 2,210 wavevectors, and a listed mode's share of the heat is that of all its equivalent wavevectors together. The modes nearest Γ also stand for the longer waves that the mesh misses, so their shares, and those of the lowest frequencies, depend on the mesh.", "Tunnelling between branches is in the conductivity, and is left out of the shares of the heat and of the medians.", "An element's sites are numbered in the order in which the structure lists them.", "Wavevectors q are in the reciprocal axes of the conventional cell.", "The remaining notes are on the crystal's structure and ground state.", "The gap in r²SCAN+rVV10 is typically 20 to 30% too narrow, by our tests."], "caution": "The crystal's structure or ground state is in some doubt; see the notes after the results.", "values": {"conductivity_W_per_m_K": 2.9, "conductivity_by_axis_W_per_m_K": {"a": 3.0, "b": 3.0, "c": 2.7}, "isotopically_pure_conductivity_W_per_m_K": 2.9, "conductivity_in_100_nm_grains_W_per_m_K": 2.0, "conductivity_by_axis_within_one_100_nm_grain_W_per_m_K": {"a": 2.2, "b": 2.0, "c": 1.8}, "frequency_below_which_heat_is_carried_in_100_nm_grains_cm-1": {"50%": 67, "90%": 133}, "percent_of_heat_by_the_lowest_three_branches_in_100_nm_grains": 65, "lattice_thermal_diffusivity_mm2_per_s": 2.0, "isochoric_heat_capacity_MJ_per_m3_K": 1.41, "heat_carriers": {"median_free_path_nm": 22, "median_speed_km_per_s": 2.4, "median_lifetime_ps": 7.9, "percent_of_heat_capacity_that_carries_half_the_heat": 1.3}, "frequency_below_which_heat_is_carried_cm-1": {"50%": 49, "90%": 123}, "percent_of_heat_by_frequency_cm-1": {"0 to 20": 19, "20 to 40": 23, "40 to 60": 19, "60 to 80": 13, "80 to 100": 9, "100 to 120": 7, "120 to 140": 6, "over 140": 5}, "percent_of_heat_by_branch": {"1": 39, "2": 18, "3": 18, "4": 3, "5": 3, "6": 3, "7 to 18": 16}, "modes_that_carry_the_most_heat": [{"branch": 1, "at": "q = (1/17, 1/13, 1/5)", "equivalent_wavevectors": 8, "frequency_cm-1": 20, "speed_km_per_s": 2.5, "lifetime_ps": 110, "percent_of_heat": 2.9}, {"branch": 1, "at": "q = (0, 1/13, 0)", "equivalent_wavevectors": 2, "frequency_cm-1": 10, "speed_km_per_s": 2.4, "lifetime_ps": 400, "percent_of_heat": 2.9}, {"branch": 1, "at": "q = (1/17, 0, 0)", "equivalent_wavevectors": 2, "frequency_cm-1": 11, "speed_km_per_s": 2.5, "lifetime_ps": 320, "percent_of_heat": 2.8}, {"branch": 2, "at": "q = (0, 1/13, 0)", "equivalent_wavevectors": 2, "frequency_cm-1": 10, "speed_km_per_s": 2.4, "lifetime_ps": 360, "percent_of_heat": 2.6}, {"branch": 1, "at": "q = (0, 0, 1/5)", "equivalent_wavevectors": 2, "frequency_cm-1": 12, "speed_km_per_s": 2.4, "lifetime_ps": 250, "percent_of_heat": 2.5}, {"branch": 3, "at": "q = (0, 1/13, 1/5)", "equivalent_wavevectors": 4, "frequency_cm-1": 30, "speed_km_per_s": 4.6, "lifetime_ps": 43, "percent_of_heat": 2.3}, {"branch": 1, "at": "q = (1/17, 0, 1/5)", "equivalent_wavevectors": 4, "frequency_cm-1": 17, "speed_km_per_s": 2.4, "lifetime_ps": 150, "percent_of_heat": 2.1}, {"branch": 2, "at": "q = (1/17, 0, 1/5)", "equivalent_wavevectors": 4, "frequency_cm-1": 17, "speed_km_per_s": 2.5, "lifetime_ps": 120, "percent_of_heat": 1.9}], "heat_capacity_weighted_anharmonic_linewidth_percent_of_frequency": 3.6, "that_linewidth_without_four_phonon_scattering_percent": 2.2, "cubic_forces_at_classical_thermal_displacements_percent_of_harmonic": 25, "four_phonon_percent_of_heat_carrying_phonons_scattering": 12, "tunnelling_percent_of_conductivity": 5}, "structure": {"cell": {"a": 4.332, "b": 6.165, "c": 13.056}, "sites": [["Ba", "2a", 0, 0, 0], ["Sr", "4i", 0, 0, 0.3335], ["S", "2d", 0.5, 0, 0.5], ["S", "4j", 0.5, 0, 0.1751]], "relaxed_in": "r²SCAN+rVV10", "starting_structure": "a calculated one from the Alexandria database"}, "ground_state": {"method": "r²SCAN+rVV10", "program": "dft", "energy_above_hull_meV_per_atom": 19, "magnetic_order": "none"}, "notes_on_the_results": {"notes": ["The conductivity would be 15% higher without four-phonon scattering, and unchanged in the relaxation-time approximation.", "Our own correction for the longest sound waves, which phono3py's mesh samples poorly, gives 10% of the conductivity.", "The grains' walls are taken to scatter every phonon. The conductivity in grains includes 0.15 W/(m K) of tunnelling, which was calculated again with the walls' scattering added to the modes' widths. The values by axis within one grain include tunnelling.", "Tunnelling isn't calculated again for the mean values without four-phonon scattering and with one isotope of each element, but is held at 0.15 W/(m K).", "By the fitted force constants, the lowest optical mode at Γ is 87 cm⁻¹, moving the atoms mostly along a, with 61% of its kinetic energy on Ba and 30% on Sr; and the lowest mode of the waves that double the cell, at the zone-boundary point q = (0, 0, 1), is 55 cm⁻¹, moving the atoms mostly along b, with 65% of its kinetic energy on Ba, 20% on Sr and 15% on S (12% on S1). A mode can be low because its atoms are heavy, so these shares needn't show which atom is held most loosely.", "A separate calculation of its harmonic spectrum, by frozen waves, found no imaginary mode at its own wavevectors.", "The remaining notes are on the crystal's structure and ground state.", "Another structure of this formula, one from OQMD in space group P-3m1, lies 7 meV per atom below the crystal."]}, "run_times": {"this_property": ["Drawing of randomly displaced supercells: 1 s on 4 vCPUs (AMD EPYC).", "r²SCAN+rVV10 single point, 114 runs: from 3 s (24 atoms, 12 k-points) to 21 s (24 atoms, 16 k-points) on 16 vCPUs, summing to 15 min.", "r²SCAN+rVV10 single point, 46 runs: from 9 s (18 atoms, 12 k-points) to 26 s (30 atoms, 6 k-points) on 4 vCPUs, summing to 14 min.", "r²SCAN DFPT permittivity and Born charges with their ground state (6 atoms, 96 k-points, further k-points of its own for the field's response): 9 s on 16 vCPUs (AMD EPYC).", "phono3py and FourPhonon, phonon Boltzmann transport with three-phonon scattering and randomly sampled four-phonon processes, after a fit of force constants to given forces (6 atoms, 2,210 three-phonon q-points): 6.8 min on 16 vCPUs (AMD EPYC).", "Together these used 6.6 vCPU-hours."]}}